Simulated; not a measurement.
{"formula": "Cr3RuRh2", "space_group": "P4/mmm", "property": "relaxed structure and formation energy", "method": {"name": "r²SCAN", "program": "dft", "known_error": "On magnetic metals in our tests, it missed measured formation enthalpies by 0.08 eV per atom and volumes by 2% on average. Its competing phases and elements may have used any of our builds. Put on one zero, their energies agreed within 0.13 meV per atom in nine of ten, but about one magnetic run in fifty ended in another state."}, "notes": ["A learned potential took the relaxation's first steps, and DFT finished it. No distortion of lower symmetry was looked for, except any that an order of spins or orbitals brings, so the crystal may be unstable against one.", "The hull is built from a list of measured and predicted phases of these elements, in the same method. Most of those were relaxed by a learned potential and then loosely by DFT, which in a few left the potential's cell as it was.", "In our tests the cohesive energies of 22 transition metals missed by 0.4 eV per atom on average, and a compound carries its elements' errors in proportion.", "The states at the Fermi level are averaged over about 0.1 eV.", "A label such as Cr1 counts that element's sites, in the structure's order.", "The formation energy is relative to antiferromagnetic bcc Cr, hcp Ru and fcc Rh.", "Our list of phases has no other structure of this formula, so none was compared.", "r²SCAN puts the magnetic metals Cr, Fe and Co too low in energy beside many of their compounds, so one that has been made can seem unstable, most of all where that element is among its competing phases. In our tests, the formation energies of CoSb, Co₂P, Zr₂Co, HfCo₂, FeGe, FeSi and Cr₃Si lay about 0.1 to 0.2 eV per atom above measured ones, but those of Pt's alloys with Cr or Fe (CrPt₃, FePt, FePt₃ and Fe₃Pt) lay about as far below.", "r²SCAN can give a metal moments that are too large, or that the real one lacks, and can choose the wrong order.", "r²SCAN's large moments on Cr made several metals' volumes over 5% too large in our tests."], "values": {"formation_energy_eV_per_atom": -0.034, "energy_above_hull_meV_per_atom": 66, "cohesive_energy_eV_per_atom": 4.64, "band_gap_eV": 0.0, "states_at_fermi_level_per_eV_per_atom": 1.08, "unenhanced_sommerfeld_coefficient_mJ_per_K2_per_mol_of_atoms": 2.56, "density_g_per_cm3": 9.48, "volume_Å3_per_atom": 13.51, "magnetic_order": "antiferromagnetic", "kind_of_order_is_decided_in_this_method": true, "net_moment_μB_per_formula_unit": 0.0, "dimensions_of_bonding": 3, "is_polar": false, "nearest_neighbours_Å": {"Cr–Rh": 2.65, "Cr–Ru": 2.65}, "neighbours": {"Cr1": "8 Rh at 2.66 Å and 4 Cr at 2.71 Å [cuboctahedron]", "Cr2": "4 Ru at 2.65 Å, 4 Rh at 2.65 Å and 4 Cr at 2.71 Å [cuboctahedron]", "Ru": "8 Cr at 2.65 Å and 4 Ru at 2.71 Å [cuboctahedron]", "Rh": "8 Cr (4 at 2.65 and 4 at 2.66 Å) and 4 Rh at 2.71 Å [cuboctahedron]"}, "shortest_distances_of_other_pairs_Å": {"Ru–Rh": 3.66}, "lowest_mixture_of_other_formulas": [{"formula": "CrRh", "space_group": "P4/mmm", "share_of_atoms": 0.667, "formation_energy_eV_per_atom": -0.15, "structure_is_by_analogy": true}, {"formula": "Cr", "share_of_atoms": 0.167}, {"formula": "Ru", "share_of_atoms": 0.167}], "energy_above_that_mixture_meV_per_atom": 66}, "structure": {"cell": {"a": 2.714, "c": 11.007}, "sites": [["Cr", "1a", 0, 0, 0], ["Cr", "2g", 0, 0, 0.3341], ["Ru", "1d", 0.5, 0.5, 0.5], ["Rh", "2h", 0.5, 0.5, 0.1677]], "relaxed_in": "r²SCAN", "before_relaxation": {"source": "a calculated one from the Alexandria database", "space_group": "P4/mmm", "cell": {"a": 2.667, "c": 10.916}, "sites": [["Cr", "1a", 0, 0, 0], ["Cr", "2g", 0, 0, 0.336], ["Ru", "1d", 0.5, 0.5, 0.5], ["Rh", "2h", 0.5, 0.5, 0.1656]]}}, "run_times": {"relaxation_and_ground_state": ["The learned potential PET-OMat, first guess at the structure, which DFT may not use (6 atoms): 9 s on 4 vCPUs (AMD EPYC).", "r²SCAN single point, 4 runs (6 atoms, spin-polarised): from 19 s (144 k-points) to 44 s (400 k-points, light settings) on 4 vCPUs (Intel Xeon), summing to 2.0 min.", "r²SCAN relaxation, 10 runs (spin-polarised): from 8 s (6 atoms, 484 k-points, 9 steps) to 39 s (12 atoms, 243 k-points, 13 steps) on 16 vCPUs, summing to 2.9 min.", "r²SCAN relaxation (6 atoms, 432 k-points, spin-polarised, 4 steps): 27 s on 4 vCPUs (Intel Xeon).", "r²SCAN single point, 25 runs: from 7 s (6 atoms, 384 k-points, light settings) to 52 s (12 atoms, 200 k-points, spin-polarised, light settings) on 4 vCPUs (Intel Xeon), summing to 11 min.", "r²SCAN single point, 3 runs (12 atoms, spin-polarised): from 11 s (512 k-points) to 24 s (675 k-points) on 16 vCPUs, summing to 51 s.", "r²SCAN single point with band energies (12 atoms, 588 k-points, bands at 149 k-points, spin-polarised): 13 s on 16 vCPUs (AMD EPYC).", "Together these used 2.0 vCPU-hours."]}}